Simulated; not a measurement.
{"formula": "Hf2Pt2InSb", "space_group": "I-42d", "property": "Seebeck coefficient against doping and temperature", "of": {"carriers": "electrons"}, "method": {"name": "Boltzmann equation at a constant relaxation time, on HSE06's bands with spin–orbit coupling, as our own script fitted them to its levels and r²SCAN's", "program": "The DFT code and BoltzTraP2 26.3.1", "known_error": "In our tests on 16 doped crystals with gaps under 1 eV in r²SCAN, it missed 66 measured coefficients by 20 μV/K in the median, and nine in ten by under 70."}, "notes": ["BoltzTraP2 interpolated the bands from 213 k-points that symmetry leaves distinct, and misses further points near the edges by about 2 meV.", "In an intermetallic compound of a transition metal, HSE06 can make the gap far too wide.", "Each mass is that of one parabolic band with as many electrons and the same conductivity or Seebeck coefficient. Those are of the electrons alone, and count the undoped crystal's own among them.", "The values without an axis are for grains of all orientations side by side.", "While one sign of carrier conducts, the coefficient depends on how the relaxation time changes with energy, and not on its length. The second set of values has scattering in proportion to the density of states, which in doped crystals missed measurements by more, nearly always falling short, and sometimes had the wrong sign.", "The highest power factor is sought among the dopings of 10¹⁷ to 10²¹ per cm³ that give the coefficient the carriers' own sign, and leave the Fermi level within 0.5 eV of the gap.", "Doping only moves the Fermi level in the static crystal's bands, which is crude at 10²¹ per cm³. Phonon drag and polarons are left out, and whether the crystal can be so doped or so heated isn't calculated.", "The remaining notes are on the crystal's structure and ground state.", "In an intermetallic compound, boride, carbide or silicide of a transition metal, the gap in r²SCAN can be too wide as well as too narrow."], "caution": "Some of these results are doubtful; see the notes after them.", "structure": {"cell": {"a": 6.342, "c": 12.727}, "sites": [["Hf", "8c", 0, 0, 0.2451], ["Pt", "8d", 0.2553, 0.25, 0.125], ["In", "4a", 0, 0, 0], ["Sb", "4b", 0, 0, 0.5]], "relaxed_in": "r²SCAN", "starting_structure": "a calculated one from the Open Quantum Materials Database"}, "values": {"net_doping_per_cm3": [1e+18, 1e+19, 1e+20, 1e+21], "seebeck_coefficient_microvolt_per_K": {"300 K": [-569, -372, -186, -46], "600 K": [-655, -457, -262, -90], "900 K": [-644, -504, -308, -127]}, "seebeck_coefficient_with_scattering_by_density_of_states_microvolt_per_K": {"300 K": [-487, -295, -140, -28], "600 K": [-601, -404, -216, -59], "900 K": [-580, -455, -262, -88]}, "seebeck_coefficient_by_axis_microvolt_per_K": {"a": {"300 K": [-565, -369, -186, -52], "600 K": [-659, -461, -267, -98], "900 K": [-649, -511, -315, -135]}, "c": {"300 K": [-576, -379, -187, -35], "600 K": [-648, -450, -253, -73], "900 K": [-634, -490, -293, -110]}}, "conductivity_over_relaxation_time_1e18_per_ohm_m_s": {"300 K": [0.035, 0.35, 3.5, 34], "600 K": [0.035, 0.35, 3.5, 32], "900 K": [0.036, 0.33, 3.3, 31]}, "conductivity_over_relaxation_time_by_axis_1e18_per_ohm_m_s": {"a": {"300 K": [0.034, 0.34, 3.4, 34], "600 K": [0.034, 0.34, 3.4, 33], "900 K": [0.036, 0.33, 3.3, 32]}, "c": {"300 K": [0.037, 0.37, 3.9, 34], "600 K": [0.037, 0.37, 3.7, 30], "900 K": [0.036, 0.34, 3.3, 28]}}, "undoped_seebeck_coefficient_microvolt_per_K": {"600 K": -30, "900 K": -52}, "undoped_seebeck_coefficient_with_scattering_by_density_of_states_microvolt_per_K": {"600 K": 167, "900 K": 70}, "undoped_seebeck_coefficient_by_axis_microvolt_per_K": {"a": {"600 K": -2, "900 K": -43}, "c": {"600 K": -86, "900 K": -73}}, "undoped_conductivity_over_relaxation_time_1e18_per_ohm_m_s": {"600 K": 0.0002, "900 K": 0.013}, "undoped_conductivity_over_relaxation_time_by_axis_1e18_per_ohm_m_s": {"a": {"600 K": 0.0002, "900 K": 0.013}, "c": {"600 K": 0.0002, "900 K": 0.013}}, "undoped_carriers_of_each_sign_per_cm3": {"600 K": 2900000000000000.0, "900 K": 2e+17}, "fermi_level_above_the_conduction_band_bottom_eV": {"300 K": [-0.1, -0.04, 0.04, 0.21], "600 K": [-0.26, -0.14, -0.01, 0.2], "900 K": [-0.43, -0.26, -0.07, 0.18]}, "conductivity_mass_in_electron_masses": {"300 K": [0.8, 0.8, 0.8, 0.83], "600 K": [0.81, 0.81, 0.81, 0.87], "900 K": [0.84, 0.84, 0.85, 0.91]}, "seebeck_mass_in_electron_masses": {"300 K": [1.8, 1.8, 1.8, 1.6], "600 K": [1.8, 1.8, 1.7, 1.6], "900 K": [1.7, 1.7, 1.7, 1.6]}, "highest_power_factor_over_relaxation_time_1e10_W_per_m_K2_s": {"300 K": 13, "600 K": 32, "900 K": 51}, "doping_at_that_power_factor_per_cm3": {"300 K": 2e+20, "600 K": 4e+20, "900 K": 7e+20}, "seebeck_coefficient_at_that_power_factor_microvolt_per_K": {"300 K": -136, "600 K": -155, "900 K": -154}, "gap_of_these_bands_eV": 1.1}, "ground_state": {"method": "r²SCAN", "program": "dft", "energy_above_hull_meV_per_atom": 0, "magnetic_order": "none"}, "notes_on_the_results": {"notes": ["The bands are r²SCAN's, corrected by a fit to HSE06's own levels at 35 k-points. Near the edges the fit misses a point that is left out of it by about 2 meV, on average.", "The bands have a gap of 1.10 eV, against a gap of 0.92 eV in r²SCAN with spin–orbit coupling.", "Within 0.3 eV of their bottom, the conduction bands have minima at Γ (one valley) and at the zone-boundary point k = (0, 0, 1) (one valley, shared by 2 bands, 0.02 eV higher). Here k is in the reciprocal axes of the conventional cell. Valleys with a barrier of under 15 meV between them count as one.", "The undoped crystal's own electrons and holes change the coefficient by 10 μV/K or more up to 10¹⁸ per cm³ at 900 K, and the second set's often at heavier doping and lower temperature too. Those values hang on the gap, and on giving electrons and holes the same relaxation time.", "The undoped values hang on the gap, and the coefficient above all on the assumption that electrons and holes have the same relaxation time. At 600 and 900 K the two sets disagree even in its sign, so the bands alone don't settle it. At 600 K they hold only for a perfect crystal, since a real one's defects can outnumber so few carriers. At 600 K the coefficient can be tens of μV/K off, since the sums count no state over 18 kT from the Fermi level. At 300 K the gap is too wide for the sums to give them."]}, "run_times": {"this_property": ["r²SCAN+SOC single point with band energies, 5 runs (12 atoms, 36 k-points): from 41 s (bands at 20 k-points) to 83 s (bands at 43 k-points) on 16 vCPUs (Intel Xeon), summing to 5.3 min.", "r²SCAN+SOC single point with band energies, 3 runs (12 atoms, 36 k-points, bands at 5 k-points): 63 to 97 s each on 4 vCPUs (Intel Xeon), summing to 4.1 min.", "Gaussian-process model of a hybrid's correction to the bands, 3 runs: 1 to 2 s each on 4 vCPUs (AMD EPYC), summing to 5 s.", "HSE06+SOC single point with band energies, 5 runs (12 atoms, 16 k-points, bands at 6 k-points, light settings): 2.0 to 3.6 min each on 32 vCPUs (Intel Xeon), summing to 13 min.", "BoltzTraP2, band interpolation and Boltzmann transport (12 atoms, 22 bands, 213 irreducible k-points): 7 s on 4 vCPUs (AMD EPYC).", "BoltzTraP2, band interpolation and search for valleys (12 atoms, 22 bands, 213 irreducible k-points): 4 s on 4 vCPUs (AMD EPYC).", "Together these used 8.5 vCPU-hours."]}}